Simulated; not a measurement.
{"series": "Responses to fields and strains: HfO2 with 2n Y on cation sites and n anion vacancies, in a cell of 32 formula units, as a (001) film at -2% strain", "what_changes": "the number n", "about": "These values are gathered from the members' own records, and the series may have further members that aren't given here. A pair of members is compared in the methods that have both. The methods disagree on it if two put it in opposite orders, each by more than any stated margin, and it's otherwise too close to tell if one is within that margin. Signs are counted likewise. A percentage is null where the mean size is within the margin. Agreement between methods doesn't show that they're right.", "quantities": [{"quantity": "the polar phase's static permittivity normal to the film", "methods_and_checks": ["DFT, for one domain at 0 K, from structures that the learned potential PET-MAD proposed. Each functional has its own relaxations. Against measurements, the static permittivity of stress-free cells in r²SCAN+rVV10 had errors of −31 to +145% (8 values) in HfO2 and its alloys and −11 to +27% (6 values) in ZrO2 and its alloys."], "members": [{"member": "n = 0 (Hf32O64)", "r²SCAN+rVV10": 20.4, "r²SCAN": 20.9, "PBEsol": 21.3, "LDA": 20.2}, {"member": "n = 1 (Hf30Y2O63)", "r²SCAN+rVV10": 21.5, "r²SCAN": 21.9, "PBEsol": 22.4, "LDA": 21.5}, {"member": "n = 2 (Hf28Y4O62)", "r²SCAN+rVV10": 23.8, "r²SCAN": 24.3, "PBEsol": 25.3, "LDA": 25.5}], "agreement": {"margin": 0.2, "all methods": {"on_each_member's_sign": {"agree": 3, "disagree": 0}, "on_each_pair's_order": {"agree": 3, "disagree": 0}}, "r²SCAN against r²SCAN+rVV10": {"on_each_member's_sign": {"agree": 3, "disagree": 0}, "on_each_pair's_order": {"agree": 3, "disagree": 0}, "mean_difference": 0.467, "mean_absolute_difference_as_percent_of_the_mean_size": 2.1, "mean_absolute_difference_in_changes_between_members_as_percent_of_their_mean_size": 2.9}, "PBEsol against r²SCAN+rVV10": {"on_each_member's_sign": {"agree": 3, "disagree": 0}, "on_each_pair's_order": {"agree": 3, "disagree": 0}, "mean_difference": 1.1, "mean_absolute_difference_as_percent_of_the_mean_size": 5.0, "mean_absolute_difference_in_changes_between_members_as_percent_of_their_mean_size": 17.6}, "LDA against r²SCAN+rVV10": {"on_each_member's_sign": {"agree": 3, "disagree": 0}, "on_each_pair's_order": {"agree": 3, "disagree": 0}, "mean_difference": 0.5, "mean_absolute_difference_as_percent_of_the_mean_size": 2.9, "mean_absolute_difference_in_changes_between_members_as_percent_of_their_mean_size": 55.9}}}, {"quantity": "the polar phase's e33, in C/m²", "methods_and_checks": ["DFT, for one domain at 0 K, from structures that the learned potential PET-MAD proposed. Each functional has its own relaxations. Signs are for an axis along the polarisation, as counted from the fluorite structure. This quantity wasn't checked against measurements in HfO2 or ZrO2."], "members": [{"member": "n = 0 (Hf32O64)", "r²SCAN+rVV10": -0.82, "r²SCAN": -0.65, "PBEsol": -0.75, "LDA": -0.92}, {"member": "n = 1 (Hf30Y2O63)", "r²SCAN+rVV10": -0.84, "r²SCAN": -0.66, "PBEsol": -0.75, "LDA": -0.94}, {"member": "n = 2 (Hf28Y4O62)", "r²SCAN": -0.15, "PBEsol": -0.3, "LDA": -0.44}]}, {"quantity": "the polar phase's d33 with its plane clamped, in pm/V", "methods_and_checks": ["DFT, for one domain at 0 K, from structures that the learned potential PET-MAD proposed. Each functional has its own relaxations. Signs are for an axis along the polarisation, as counted from the fluorite structure. This quantity wasn't checked against measurements in HfO2 or ZrO2."], "members": [{"member": "n = 0 (Hf32O64)", "r²SCAN+rVV10": -1.87, "r²SCAN": -1.47, "PBEsol": -1.77, "LDA": -2.09}, {"member": "n = 1 (Hf30Y2O63)", "r²SCAN+rVV10": -2.0, "r²SCAN": -1.56, "PBEsol": -1.85, "LDA": -2.21}, {"member": "n = 2 (Hf28Y4O62)", "r²SCAN": -0.25, "PBEsol": -0.66, "LDA": -0.94}]}, {"quantity": "the tetragonal phase's static permittivity normal to the film, with its fourfold axis along the film's normal", "methods_and_checks": ["DFT, for one domain at 0 K, from structures that the learned potential PET-MAD proposed. Each functional has its own relaxations. Against measurements, the static permittivity of stress-free cells in r²SCAN+rVV10 had errors of −31 to +145% (8 values) in HfO2 and its alloys and −11 to +27% (6 values) in ZrO2 and its alloys."], "members": [{"member": "n = 0 (Hf32O64)", "r²SCAN+rVV10": 16.5, "r²SCAN": 16.4, "PBEsol": 17.6, "LDA": 17.8}, {"member": "n = 2 (Hf28Y4O62)", "note": "In every method the tetragonal cell has distorted with the cell's own period, and only 52 to 57% of the Hf and Zr that could have eight bonds keep them. That can halve its permittivity.", "r²SCAN+rVV10": 25.0, "r²SCAN": 25.3, "PBEsol": 26.6, "LDA": 26.8}], "agreement": {"margin": 0.2, "all methods": {"on_each_member's_sign": {"agree": 2, "disagree": 0}, "on_each_pair's_order": {"agree": 1, "disagree": 0}}, "r²SCAN against r²SCAN+rVV10": {"on_each_member's_sign": {"agree": 2, "disagree": 0}, "on_each_pair's_order": {"agree": 1, "disagree": 0}, "mean_difference": 0.1, "mean_absolute_difference_as_percent_of_the_mean_size": 1.0, "mean_absolute_difference_in_changes_between_members_as_percent_of_their_mean_size": 4.7}, "PBEsol against r²SCAN+rVV10": {"on_each_member's_sign": {"agree": 2, "disagree": 0}, "on_each_pair's_order": {"agree": 1, "disagree": 0}, "mean_difference": 1.35, "mean_absolute_difference_as_percent_of_the_mean_size": 6.5, "mean_absolute_difference_in_changes_between_members_as_percent_of_their_mean_size": 5.9}, "LDA against r²SCAN+rVV10": {"on_each_member's_sign": {"agree": 2, "disagree": 0}, "on_each_pair's_order": {"agree": 1, "disagree": 0}, "mean_difference": 1.55, "mean_absolute_difference_as_percent_of_the_mean_size": 7.5, "mean_absolute_difference_in_changes_between_members_as_percent_of_their_mean_size": 5.9}}}, {"quantity": "the monoclinic phase's static permittivity normal to the film, with its long axis (when stress-free) along the film's normal and its twofold axis in the film's plane", "methods_and_checks": ["DFT, for one domain at 0 K, from structures that the learned potential PET-MAD proposed. Each functional has its own relaxations. Against measurements, the static permittivity of stress-free cells in r²SCAN+rVV10 had errors of −31 to +145% (8 values) in HfO2 and its alloys and −11 to +27% (6 values) in ZrO2 and its alloys."], "members": [{"member": "n = 0 (Hf32O64)", "r²SCAN+rVV10": 14.3, "r²SCAN": 14.5, "PBEsol": 14.9, "LDA": 14.2}, {"member": "n = 1 (Hf30Y2O63)", "r²SCAN+rVV10": 14.4, "r²SCAN": 14.7, "PBEsol": 15.0, "LDA": 14.3}, {"member": "n = 2 (Hf28Y4O62)", "r²SCAN+rVV10": 14.8, "r²SCAN": 15.1, "PBEsol": 15.5, "LDA": 14.7}], "agreement": {"margin": 0.2, "all methods": {"on_each_member's_sign": {"agree": 3, "disagree": 0}, "on_each_pair's_order": {"agree": 2, "disagree": 0, "too_close_to_tell": 1}}, "r²SCAN against r²SCAN+rVV10": {"on_each_member's_sign": {"agree": 3, "disagree": 0}, "on_each_pair's_order": {"agree": 2, "disagree": 0, "too_close_to_tell": 1}, "mean_difference": 0.267, "mean_absolute_difference_as_percent_of_the_mean_size": 1.8, "mean_absolute_difference_in_changes_between_members_as_percent_of_their_mean_size": 20.0}, "PBEsol against r²SCAN+rVV10": {"on_each_member's_sign": {"agree": 3, "disagree": 0}, "on_each_pair's_order": {"agree": 2, "disagree": 0, "too_close_to_tell": 1}, "mean_difference": 0.633, "mean_absolute_difference_as_percent_of_the_mean_size": 4.4, "mean_absolute_difference_in_changes_between_members_as_percent_of_their_mean_size": 20.0}, "LDA against r²SCAN+rVV10": {"on_each_member's_sign": {"agree": 3, "disagree": 0}, "on_each_pair's_order": {"agree": 2, "disagree": 0, "too_close_to_tell": 1}, "mean_difference": -0.1, "mean_absolute_difference_as_percent_of_the_mean_size": 0.7, "mean_absolute_difference_in_changes_between_members_as_percent_of_their_mean_size": 0.0}}}]}